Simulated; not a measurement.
{"title": "A matched pair for the selective deposition of Ru: Ru(EtCp)₂, with IMe as the inhibitor, on Ru(0001) and on Si₃N₄", "precursor": "Ru(EtCp)₂ [bis(ethylcyclopentadienyl)ruthenium]", "inhibitor": "IMe [1,3-dimethylimidazol-2-ylidene]", "co-reactant": "H₂ [hydrogen]", "series": ["Selective deposition: Ru(EtCp)₂ [bis(ethylcyclopentadienyl)ruthenium], after each inhibitor, on two surfaces. The first is bare Ru(0001), and the second is amorphous Si₃N₄ with 4.3 NH₂ and 4.3 NH per nm²"], "method": "Plane-wave PAW DFT, on periodic slabs. Learned potentials quenched any glass and proposed the poses and paths, and r²SCAN+rVV10 refined the lowest, so it gives the structures, bond lengths and charges. The other functionals' energies are single points on those structures, with hybrids only where the slab has a gap. A lower pose or path may exist, and only a few sorts of first reaction were searched. On a layer those were up to three sorts at what is left of the surface, and one attack on the inhibitor.", "known_errors": "Such calculations failed our test of whether they predict a measured selectivity. A kinetic rule, which we fixed beforehand, turned their energies into a call of growth on one surface, on the other, or with no selectivity. It was right for 22 of 50 published cases (44%), where always saying “no selectivity” is right for 25. Of the 25 selective cases it got 6 and had 3 backwards, and it called 9 of the other 25 selective. Where all the functionals agreed it was right for 19 of 38. On 24 further cases it got 11, as does that same guess. This tests the slabs, the energies and that rule together, and says nothing of any one energy's accuracy. The simpler comparisons of rates that are given here weren't tested themselves, and neither they nor the methods' agreement should be read as a forecast of whether or where a film grows. Each surface is one small, ideal patch, which is taken to stay as it is. A rate is that of the most reactive site that was found, however scarce, so a face with few such sites can seem as reactive as one with many. Steps, grain boundaries, dirt, later reactions, the precursor's decomposition in the gas and the growth of nuclei are left out, so a ratio of first steps' rates isn't a film's selectivity. This method's transition states missed our check against measurements: r²SCAN+rVV10 put 18 of 19, mostly of small molecules on silicon and metals, lower against the gas than experiments do, and was off by 0.38 eV on average (76% of their mean size, or 3.7 decades in a rate at 250 °C), and rev-vdW-DF2 by 0.30 eV (59%). A second check judged r²SCAN+rVV10's mean errors by pass marks that we fixed beforehand. Its measurements are mostly of small molecules, and its desorptions mostly of weakly bound ones, near 200 K. The 55 free-energy barriers to desorption from metals were 22% off, mostly too high, which passes, but is no better than guessing one value for all (rev-vdW-DF2 was 30% off, mostly too low, and misses). Without Au and Ag r²SCAN+rVV10's error is 32%, which would miss. The 31 on bare oxides and graphite were 18% off, which passes (rev-vdW-DF2 was 29% off, and misses). The 20 prefactors of desorption were 1.5 decades off, mostly too high, which only just passes, but is no better than guessing one value for all. The 16 free-energy barriers to a first reaction on metals were 26% off, mostly too low, which misses (rev-vdW-DF2 was 26% off, mostly too low, and misses). The 14 free-energy barriers to a layer's decomposition on metals were 51% off, mostly too high, which misses, and is no better than guessing one value for all (rev-vdW-DF2 was 50% off, and misses). The worst was four times too high, in a perfect layer that left its fragments no free site, and 3 more layers gave no value. The 10 chances that a precursor reacts at a collision were 4.2 decades off, too high in 8, which misses, and is no better than guessing one value for all (rev-vdW-DF2 was 4.0 decades off, too high in 8, and misses). About half of those references are our estimates from the dose that saturates a face, whereas the calculation is for its best site. The 12 chances that H₂ or CH₄ reacts at a collision with a metal were 1.6 decades off, too high in 12, which passes (rev-vdW-DF2 was 1.0 decades off, too high in 10, and passes). The 43 full layers' densities were 27% off, which misses. On metals the outcome was right for 42 of 43 molecules that react on heating, and 18 of 27 that leave whole, which misses. Another 5 of its slowest cases hadn't ended. No rate was checked for a precursor of Mo, Ru or Hf, on a native oxide, or for any precursor on a layer. The Si₃N₄ slab isn't in its lowest form. The values here count from the slab as it was prepared, unless they say otherwise.", "definitions": "Energies are electronic ones, in eV, with no zero-point term. A binding energy, a top and a reaction energy count from the surface and the molecule apart, and are negative where they lie lower. A reaction's top is its highest saddle, or what stands in for one, and its products may lie higher still. Its barrier is that top above the whole molecule's bound state, as it's given. No barrier was searched between that state and the gas or a path's start, so the desorption barrier is taken as the binding's size. A reaction's values are those of the site where its path was followed, and its product may lie lower at another. A table of the fastest reaction's rates takes each method's own fastest at each temperature. But on a layer each reaction's way in from the gas was followed too, and gives the top where it's the harder step. A layer's loss counts from the intact layer, with any co-reactant apart. It's that of one of the better-held molecules, so a weaker one may go sooner, and the last ones later. A method that has no value for it is given r²SCAN+rVV10's in the fates. Those and the uptakes are a freshly dosed layer's, before any co-reactant. A star marks what is bound to the surface, and ·H a molecule or ligand that has taken up a hydrogen.", "rates": {"about": "Rates are by transition-state theory, from each named method's energies on r²SCAN+rVV10's structures, with a value for each temperature. The spread is the range of the methods' logarithms. rev-vdW-DF2 and optB88-vdW are close kin, so their agreement shows little. Gases are ideal, with their translation, rigid rotation, symmetry number and spin. Calculated vibrations are r²SCAN+rVV10's harmonic ones, of the whole molecule and of the surface's light atoms that it engages. A small imaginary one counts as real, and any under 50 cm⁻¹ is raised to that. Estimated vibrations come from a rule of ours, which turns a gas's rigid motions into soft vibrations and is fitted to calculated ones, so their prefactors are only typical ones. On 919 calculated states, most of them outside that fit, it misses the free energy's thermal part by 12% on average (about 13-fold in a rate at 280 °C), and by far more with bulky ligands, so it's shifted to match a like calculated state where there is one. For a bulky precursor that is bonded or reacting on an insulator's layer, that shift instead comes from fits of ours to how tightly its structure is held, made on about 4,000 calculated states. With each face left out in turn, they miss those states' thermal part by 5% on average (about threefold in a rate at 250 °C). They're less sure in the most crowded states, and at a top that is no saddle. On a conductor's layer the same fits are used, and are less sure, since they were made on insulators. They're corrected there by half of their mean miss on the clean face, for that precursor or else for others. Every site is taken to cover 0.2 nm², to match the calculated one, to ignore its neighbours and to trap each molecule that strikes it while it's empty. Desorption follows from that by detailed balance. “At once” marks a constant over kT/h, about 10¹³ s⁻¹, where this theory fails and no spread is given. A reaction's rate is how fast an unreacted site is converted for good, if that were its only reaction. A product can fall back until its by-product leaves, or until a further step uses it up, which is assumed to take a second. Only the time that a site spends unreacted is counted, so a rate can exceed that step's. A layer's group that leaves as a molecule counts as lost only once it's in the gas. An H atom that splits off an arriving molecule on a metal is assumed not to return. The rate includes the wait for a molecule, so it can't exceed the collisions, and methods that all reach that limit may still differ on the barrier. Tunnelling, other conformers and a weakly bound molecule's free gliding are left out, so the spread isn't the whole error. These are single steps on an ideal face, and not rates of growth.", "celsius": [150, 250, 350], "pressures_Pa": {"precursor": 10, "inhibitor": 100, "co-reactant": 100}}, "surfaces": {"Ru(0001)": {"is": "bare Ru(0001)", "work_function_eV": {"r²SCAN+rVV10": 5.15}}, "Si₃N₄": {"is": "amorphous Si₃N₄ with 4.3 NH₂ and 4.3 NH per nm²", "note": "This is one patch of 1.2 nm² of one glass, whose sites differ from each other and from other patches'. Its top has tetrahedra that share an edge, which may be unusually reactive.", "slab's_band_edges_from_the_vacuum_eV": {"r²SCAN+rVV10": {"highest_filled": -4.53, "lowest_empty": -0.76}, "HSE06-D3(BJ)": {"highest_filled": -5.15, "lowest_empty": -0.75}}}}, "precursor_on_the_clean_surfaces": {"Ru(0001)": {"cell": "1.01 nm², 64 atoms before the gas, 3×3 k-points and 510 eV", "doubts": ["Some of these results are doubtful; see the notes after them."], "whole_molecule": {"held_by": "3 bonds between its Ru and the face's Ru and 5 bonds between its C and the face's Ru", "shortest_distances_Å": {"its Ru to the face's Ru": 2.56, "its C to the face's Ru": 2.14}, "its_most_stretched_bond": "Ru–C, by 114%", "bader_charge_of_the_bound_molecule_e": -0.38, "binding_energy_eV": {"r²SCAN+rVV10": -3.15, "rev-vdW-DF2": -2.7, "optB88-vdW": -2.62, "spread": "0.53 eV (17%)"}, "vibrations": "calculated", "desorption": {"log10_prefactor_per_second_at_250_C": 18.1, "log10_rate_constant_per_second": {"r²SCAN+rVV10": [-20.3, -13.0, -8.0], "rev-vdW-DF2": [-15.0, -8.6, -4.3], "optB88-vdW": [-14.0, -7.9, -3.7], "spread": [6.3, 5.1, 4.3]}}}, "fastest_reaction_by_r²SCAN+rVV10_at_250_C": {"equation": "Ru(EtCp)₂ → C₁₄H₁₇Ru* + H*, by C–H scission", "doubts": ["Its top is the highest structure on the lowest way through all that DFT's search calculated, and may be no true saddle.", "Some of these results are doubtful; see the notes after them."], "sort": "scission of one of its C–H bonds", "lengths_at_its_top_Å": {"C–H, parting": 1.44}, "bader_charge_of_the_gas's_atoms_at_its_end_e": -0.59, "barrier_eV": {"r²SCAN+rVV10": 0.21, "rev-vdW-DF2": 0.18, "optB88-vdW": 0.22, "spread": "0.04 eV (19%)"}, "reaction_energy_eV": {"r²SCAN+rVV10": -3.94, "rev-vdW-DF2": -3.44, "optB88-vdW": -3.31, "spread": "0.63 eV (16%)"}, "vibrations": "calculated", "log10_prefactor_per_second_at_250_C": 13.0, "notes_on_the_results": {"doubts": ["An approximate top stands in for its transition state, so its rate is rough.", "On its path the molecule comes near its periodic image, so the values include that contact."]}}, "log10_rate_of_the_fastest_reaction_per_site_per_second": {"r²SCAN+rVV10": [4.2, 4.1, 4.1], "rev-vdW-DF2": [4.2, 4.1, 4.1], "optB88-vdW": [4.2, 4.1, 4.1], "spread": [0.0, 0.0, 0.0]}, "other_reactions": [{"equation": "Ru(EtCp)₂ → Ru(EtCp)* + EtCp*", "no_result": "DFT followed it, but its top, its product or its rate was unsound, so its values are left out. As calculated it wasn't clearly faster than those that are given, though it might be."}], "notes_on_the_results": {"doubts": ["The bound molecule comes within 2.3 Å of its periodic image, so its energy includes that contact.", "The bound molecule has a bond far longer than in the gas (Ru–C, by 114%), so it's only loosely called whole. Its binding, and the barriers that count from it, are those of a molecule that has already opened or partly come apart."]}}, "Si₃N₄": {"cell": "1.16 nm², 105 atoms before the gas, 1×1 k-points and 510 eV", "doubts": ["Some of these results are doubtful; see the notes after them."], "whole_molecule": {"held_by": "no bond or hydrogen bond, going by distances", "shortest_distances_Å": {"its H to the face's Si": 2.65}, "bader_charge_of_the_bound_molecule_e": -0.01, "binding_energy_eV": {"r²SCAN+rVV10": -0.91, "rev-vdW-DF2": -0.8, "optB88-vdW": -1.08, "HSE06-D3(BJ)": -1.05, "ωB97M-V": -1.04, "spread": "0.28 eV (31%)"}, "vibrations": "calculated", "desorption": {"log10_prefactor_per_second_at_250_C": 17.6, "log10_rate_constant_per_second": {"r²SCAN+rVV10": [8.0, 9.8, 11.0], "rev-vdW-DF2": [9.3, 10.9, 12.0], "optB88-vdW": [6.0, 8.2, 9.7], "HSE06-D3(BJ)": [6.3, 8.5, 9.9], "ωB97M-V": [6.5, 8.6, 10.0], "spread": [3.3, 2.7, 2.3]}}}, "fastest_reaction_by_r²SCAN+rVV10_at_250_C": {"equation": "N–H* + Ru(EtCp)₂ → N–Ru(EtCp)* + EtCpH", "doubts": ["Some of these results are doubtful; see the notes after them."], "sort": "exchange of its EtCp with the face's N–H", "lengths_at_its_top_Å": {"N–H, parting": 1.43, "H–C, forming": 1.29, "Ru–N, forming": 2.11}, "barrier_eV": {"r²SCAN+rVV10": 2.53, "rev-vdW-DF2": 2.42, "optB88-vdW": 2.37, "HSE06-D3(BJ)": 2.73, "ωB97M-V": 3.03, "spread": "0.66 eV (26%)"}, "reaction_energy_with_the_by_product_in_the_gas_eV": {"r²SCAN+rVV10": 1.74, "rev-vdW-DF2": 1.67, "optB88-vdW": 1.47, "HSE06-D3(BJ)": 1.69, "ωB97M-V": 1.82, "spread": "0.35 eV (20%)"}, "desorption_barrier_of_the_by_product_eV": {"r²SCAN+rVV10": 0.66, "rev-vdW-DF2": 0.56, "optB88-vdW": 0.74, "HSE06-D3(BJ)": 0.54, "ωB97M-V": 0.48, "spread": "0.26 eV (39%)"}, "vibrations": "calculated", "log10_prefactor_per_second_at_250_C": 12.3, "notes_on_the_results": {"doubts": ["A stretch of its way has no located saddle, and a higher one may lie there.", "A path with a saddle 0.18 eV lower was passed over, for its poorer product or its other stages."]}}, "log10_rate_of_the_fastest_reaction_per_site_per_second": {"r²SCAN+rVV10": [-20.0, -16.4, -14.0], "rev-vdW-DF2": [-20.1, -16.5, -14.1], "optB88-vdW": [-16.2, -13.4, -11.4], "HSE06-D3(BJ)": [-20.8, -17.1, -14.5], "ωB97M-V": [-24.4, -20.1, -17.0], "spread": [8.2, 6.7, 5.6]}, "notes_on_the_results": {"doubts": ["The bound molecule comes within 2.7 Å of its periodic image, so its energy includes that contact."]}}}, "inhibitor_on_the_clean_surfaces": {"Ru(0001)": {"cell": "1.01 nm², 64 atoms before the gas, 3×3 k-points and 510 eV", "whole_molecule": {"held_by": "2 bonds between its N and the face's Ru and 5 bonds between its C and the face's Ru", "shortest_distances_Å": {"its N to the face's Ru": 2.07, "its C to the face's Ru": 2.12}, "its_most_stretched_bond": "N–C, by 7%", "bader_charge_of_the_bound_molecule_e": -0.5, "binding_energy_eV": {"r²SCAN+rVV10": -3.14, "rev-vdW-DF2": -2.76, "optB88-vdW": -2.58, "spread": "0.56 eV (18%)"}, "vibrations": "calculated", "desorption": {"log10_prefactor_per_second_at_250_C": 19.6, "log10_rate_constant_per_second": {"r²SCAN+rVV10": [-17.5, -10.4, -5.6], "rev-vdW-DF2": [-13.1, -6.8, -2.6], "optB88-vdW": [-11.0, -5.1, -1.1], "spread": [6.5, 5.3, 4.5]}}}, "fastest_reaction_by_r²SCAN+rVV10_at_250_C": {"equation": "IMe → C₅H₇N₂* + H*, by C–H scission", "doubts": ["Some of these results are doubtful; see the notes after them."], "sort": "scission of one of its C–H bonds", "lengths_at_its_top_Å": {"C–H, parting": 1.46}, "bader_charge_of_the_gas's_atoms_at_its_end_e": -0.5, "barrier_eV": {"r²SCAN+rVV10": 0.74, "rev-vdW-DF2": 0.68, "optB88-vdW": 0.62, "spread": "0.12 eV (16%)"}, "top_eV": {"r²SCAN+rVV10": -2.39, "rev-vdW-DF2": -2.08, "optB88-vdW": -1.97, "spread": "0.42 eV (18%)"}, "reaction_energy_eV": {"r²SCAN+rVV10": -3.33, "rev-vdW-DF2": -2.96, "optB88-vdW": -2.88, "spread": "0.45 eV (14%)"}, "vibrations": "calculated", "log10_prefactor_per_second_at_250_C": 14.3, "notes_on_the_results": {"doubts": ["By r²SCAN+rVV10 at 250 °C its H could return within a second, so its rate holds only if that H is carried off.", "Its reaction energy is that of a lower form of the product, to which no way was calculated."]}}, "log10_rate_of_the_fastest_reaction_per_site_per_second": {"r²SCAN+rVV10": [5.4, 5.4, 5.3], "rev-vdW-DF2": [5.4, 5.4, 5.3], "optB88-vdW": [5.4, 5.4, 5.3], "spread": [0.0, 0.0, 0.0]}}, "Si₃N₄": {"cell": "1.16 nm², 105 atoms before the gas, 1×1 k-points and 510 eV", "whole_molecule": {"held_by": "2 hydrogen bonds between its C and the face's H", "shortest_distances_Å": {"its C to the face's H": 2.24}, "bader_charge_of_the_bound_molecule_e": 0.03, "binding_energy_eV": {"r²SCAN+rVV10": -0.96, "rev-vdW-DF2": -0.89, "optB88-vdW": -1.07, "HSE06-D3(BJ)": -1.02, "ωB97M-V": -1.01, "spread": "0.18 eV (19%)"}, "vibrations": "calculated", "desorption": {"log10_prefactor_per_second_at_250_C": 16.3, "log10_rate_constant_per_second": {"r²SCAN+rVV10": [6.3, 8.3, 9.5], "rev-vdW-DF2": [7.1, 8.9, 10.1], "optB88-vdW": [4.9, 7.1, 8.6], "HSE06-D3(BJ)": [5.6, 7.7, 9.0], "ωB97M-V": [5.6, 7.7, 9.1], "spread": [2.2, 1.8, 1.5]}}}, "fastest_reaction_by_r²SCAN+rVV10_at_250_C": {"equation": "N–H* + IMe → N* and (IMe·H)*", "doubts": ["Some of these results are doubtful; see the notes after them."], "sort": "protonation of its carbene by the face's N–H", "lengths_at_its_top_Å": {"N–H, parting": 1.42, "H–C, forming": 1.3}, "bader_charge_of_the_gas's_atoms_at_its_end_e": 0.49, "barrier_eV": {"r²SCAN+rVV10": 0.46, "rev-vdW-DF2": 0.42, "optB88-vdW": 0.46, "HSE06-D3(BJ)": 0.48, "ωB97M-V": 0.63, "spread": "0.21 eV (46%)"}, "top_eV": {"r²SCAN+rVV10": -0.5, "rev-vdW-DF2": -0.48, "optB88-vdW": -0.61, "HSE06-D3(BJ)": -0.54, "ωB97M-V": -0.38, "spread": "0.23 eV (46%)"}, "reaction_energy_eV": {"r²SCAN+rVV10": -0.59, "rev-vdW-DF2": -0.55, "optB88-vdW": -0.71, "HSE06-D3(BJ)": -0.63, "ωB97M-V": -0.56, "spread": "0.16 eV (27%)"}, "vibrations": "calculated", "log10_prefactor_per_second_at_250_C": 11.3, "notes_on_the_results": {"doubts": ["By r²SCAN+rVV10 at 250 °C its product mostly falls back, so its rate rests on the assumed further step, and would be higher if that is quicker."]}}, "log10_rate_of_the_fastest_reaction_per_site_per_second": {"r²SCAN+rVV10": [-6.9, -8.0, -8.7], "rev-vdW-DF2": [-7.3, -8.3, -9.0], "optB88-vdW": [-6.1, -6.9, -7.8], "HSE06-D3(BJ)": [-6.6, -7.6, -8.4], "ωB97M-V": [-7.4, -8.3, -9.0], "spread": [1.3, 1.4, 1.2]}}}, "inhibitor_layers": {"Ru(0001)": {"form": "a layer of C₅H₇N₂ from IMe, held by C–Ru bonds (IMe → C₅H₇N₂* + ½ H₂)", "molecules_in_the_cell": 6, "molecules_per_nm2": 3.8, "height_Å": 5.3, "bonds_to_the_face": {"C–Ru": {"for_each_molecule": 2.2, "mean_Å": 2.13}}, "share_of_the_face_hidden_from_above": 0.98, "widest_opening_from_above_Å": 0.9, "widest_opening_with_one_missing_Å": 2.9, "energy_of_adding_the_first_eV": {"r²SCAN+rVV10": -2.67, "rev-vdW-DF2": -2.42, "optB88-vdW": -2.41, "spread": "0.26 eV (10%)"}, "loss_by_H₂": {"equation": "C₅H₇N₂* + H₂ → IMe + H*", "doubts": ["Some of these results are doubtful; see the notes after them."], "top_eV": {"r²SCAN+rVV10": 0.33, "rev-vdW-DF2": 0.43, "optB88-vdW": 0.45, "spread": "0.12 eV (36%)"}, "note": "In r²SCAN+rVV10 its top is crossed far faster than this, and the rate is set by the escape of what leaves.", "reaction_energy_with_the_by_product_adsorbed_eV": {"r²SCAN+rVV10": -0.37, "rev-vdW-DF2": -0.2, "optB88-vdW": -0.12, "spread": "0.25 eV (68%)"}, "reaction_energy_with_the_by_product_in_the_gas_eV": {"r²SCAN+rVV10": 1.47, "rev-vdW-DF2": 1.31, "optB88-vdW": 1.46, "spread": "0.16 eV (11%)"}, "the_same_with_the_product_settled_to_a_lower_form_which_the_rates_do_not_use_eV": {"r²SCAN+rVV10": 1.34, "rev-vdW-DF2": 1.17, "optB88-vdW": 1.31, "spread": "0.17 eV (13%)"}, "vibrations": "calculated", "notes_on_the_results": {"doubts": ["Its saddle is very loose, or another motion's.", "The layer is crowded, in that its weakest molecule gains 1.6 eV less than a lone one in r²SCAN+rVV10. Any one molecule's loss can relieve that, so a fast loss may only thin the layer."]}}}, "Si₃N₄": {"no_layer": "No layer was built, since by r²SCAN+rVV10 the whole molecule leaves within a second even at 100 °C, and no reaction that was found would leave a lasting product within an hour at 1 kPa and up to 400 °C."}}, "precursor_on_a_full_layer": {"Ru(0001)": {"cell": "1.57 nm², with 184 atoms in the slab and its layer, 2×2 k-points and a cutoff of 510 eV", "not_searched": ["No attack on the inhibitor was searched, since none of the usual sorts suits it and this precursor.", "The clean face's reaction Ru(EtCp)₂ → Ru(EtCp)* + EtCp* wasn't searched here."], "whole_molecule": {"held_by": "no bond or hydrogen bond, going by distances", "shortest_distances_Å": {"its Ru to an inhibitor's H": 3.04}, "height_of_its_Ru_above_the_undisturbed_layer's_highest_heavy_atom_Å": 2.9, "bader_charge_of_the_bound_molecule_e": 0.0, "binding_energy_eV": {"r²SCAN+rVV10": -0.75, "rev-vdW-DF2": -0.59, "optB88-vdW": -0.83, "spread": "0.24 eV (32%)"}, "vibrations": "estimated", "desorption": {"log10_prefactor_per_second_at_250_C": 18.2, "log10_rate_constant_per_second": {"r²SCAN+rVV10": [10.7, 12.2, "at once"], "rev-vdW-DF2": [12.5, "at once", "at once"], "optB88-vdW": [9.7, 11.3, 12.4], "spread": [2.8, null, null]}}}, "fastest_reaction_by_r²SCAN+rVV10_at_250_C": {"equation": "Ru(EtCp)₂ → C₁₄H₁₇Ru* + H*, by C–H scission", "doubts": ["Its way in between the inhibitors wasn't followed all the way from the gas, and may have a higher point.", "Some of these results are doubtful; see the notes after them."], "sort": "scission of one of its C–H bonds", "lengths_at_its_top_Å": {"C–H, parting": 1.69}, "barrier_eV": {"r²SCAN+rVV10": 2.96, "rev-vdW-DF2": 3.06, "optB88-vdW": 3.18, "spread": "0.22 eV (7%)"}, "top_eV": {"r²SCAN+rVV10": 2.22, "rev-vdW-DF2": 2.46, "optB88-vdW": 2.35, "spread": "0.24 eV (11%)"}, "reaction_energy_eV": {"r²SCAN+rVV10": 1.84, "rev-vdW-DF2": 2.16, "optB88-vdW": 2.04, "spread": "0.32 eV (17%)"}, "vibrations": "estimated", "log10_prefactor_per_second_at_250_C": 12.2, "notes_on_the_results": {"doubts": ["By r²SCAN+rVV10 at 250 °C its H could return within a second, so its rate holds only if that H is carried off."]}}, "log10_rate_of_the_fastest_reaction_per_site_per_second": {"r²SCAN+rVV10": [-27.2, -22.4, -19.2], "rev-vdW-DF2": [-30.2, -24.8, -21.2], "optB88-vdW": [-28.8, -23.7, -20.3], "spread": [3.0, 2.4, 2.0]}}}, "precursor_on_a_layer_with_one_molecule_missing": {"Ru(0001)": {"cell": "1.57 nm², with 170 atoms in the slab and its layer, 2×2 k-points and a cutoff of 510 eV", "not_searched": ["No attack on the inhibitor was searched, since none of the usual sorts suits it and this precursor.", "The clean face's reaction Ru(EtCp)₂ → Ru(EtCp)* + EtCp* wasn't searched here."], "whole_molecule": {"held_by": "no bond or hydrogen bond, going by distances", "shortest_distances_Å": {"its H to an inhibitor's H": 2.17}, "height_of_its_Ru_above_the_undisturbed_layer's_highest_heavy_atom_Å": 2.1, "bader_charge_of_the_bound_molecule_e": -0.04, "binding_energy_eV": {"r²SCAN+rVV10": -1.02, "rev-vdW-DF2": -0.85, "optB88-vdW": -1.19, "spread": "0.34 eV (33%)"}, "vibrations": "estimated", "desorption": {"log10_prefactor_per_second_at_250_C": 18.2, "log10_rate_constant_per_second": {"r²SCAN+rVV10": [7.4, 9.5, 10.9], "rev-vdW-DF2": [9.4, 11.1, 12.3], "optB88-vdW": [5.4, 7.8, 9.5], "spread": [4.0, 3.3, 2.8]}}}, "fastest_reaction_by_r²SCAN+rVV10_at_250_C": {"equation": "Ru(EtCp)₂ → C₁₄H₁₇Ru* + H*, by C–H scission", "doubts": ["Some of these results are doubtful; see the notes after them."], "sort": "scission of one of its C–H bonds", "lengths_at_its_top_Å": {"C–H, parting": 1.49}, "barrier_eV": {"r²SCAN+rVV10": 1.06, "rev-vdW-DF2": 1.26, "optB88-vdW": 1.38, "spread": "0.32 eV (30%)"}, "top_eV": {"r²SCAN+rVV10": 0.04, "rev-vdW-DF2": 0.41, "optB88-vdW": 0.19, "spread": "0.37 eV"}, "reaction_energy_eV": {"r²SCAN+rVV10": -0.63, "rev-vdW-DF2": -0.17, "optB88-vdW": -0.4, "spread": "0.46 eV (73%)"}, "vibrations": "estimated", "log10_prefactor_per_second_at_250_C": 12.4, "notes_on_the_results": {"doubts": ["By r²SCAN+rVV10 at 250 °C its H could return within a second, so its rate holds only if that H is carried off."]}}, "log10_rate_of_the_fastest_reaction_per_site_per_second": {"r²SCAN+rVV10": [-1.1, -1.3, -1.4], "rev-vdW-DF2": [-5.4, -4.8, -4.3], "optB88-vdW": [-2.8, -2.7, -2.5], "spread": [4.3, 3.5, 2.9]}}}, "comparison": {"about": "These are calculated steps on ideal slabs, and no forecast of whether or where a film grows, even where the methods agree. A rule that we built on such steps called 22 of 50 published cases of selective deposition rightly (44%), where always saying “no selectivity” gets 25. What follows comes from the same states as the rates above. The precursor's uptake is how often an empty site gains it for at least a second. Where the bound molecule stays that long, every collision is assumed to count, less any that a calculated saddle before that state turns back. Otherwise it's the collisions times the chance of its likeliest reaction that leaves its central atom there. It has a range where a product can fall back or carry that atom off, or where the whole molecule, if it ignored its neighbours, would fill most sites but leaves within a second, as the further step that uses that state up takes a second or no time. Where r²SCAN+rVV10 has a by-product leave within that second, its calculated exit is the further step, and gives no range. By our own criterion the inhibitor stays where a lone molecule takes the layer's form within 100 s at 100 Pa, and then can't return to the gas within a second. A form that loses an H to a metal, or an acidic one to a bare metallic nitride's N or a metal's adsorbed O (whose hop to the metal is assumed), stays instead unless it's over 0.2 eV uphill in free energy, with that H adsorbed or gone as H₂ at 0.1 Pa, and always where we lack the H's energy. The layer is then taken to be complete, unless heat removes one of its molecules, or takes one over the top of a scission on a metal (other than a β hydrogen's), within a second, which may only thin it, and the precursor then has no rate. Nor has it where a form that wouldn't last crosses such a top, or loses one of two fragments other than H, sooner than it returns to the gas. Otherwise, where no form stays the surface is taken to be clean, though a few molecules may still break there, and where only another form does, whose layer wasn't calculated, the precursor has no rate. A layer is full by our own cut-off on what a further molecule gains, and a missing molecule's site is as it was before the inhibitor came. Further bonds, cross-links and reactions of a molecule's leftover ligands are left out, and only a few sorts of loss were searched. A form that has given off a by-product is assumed not to return, though on a hydroxylated oxide it might, by taking a neighbouring OH's proton.", "the_inhibitor's_fate": {"Ru(0001)": {"note": "These leave out its decomposition, which has no calculated rate.", "r²SCAN+rVV10": ["stays unless it decomposes", "stays unless it decomposes", "stays unless it decomposes"], "rev-vdW-DF2": ["stays unless it decomposes", "stays unless it decomposes", "stays unless it decomposes"], "optB88-vdW": ["stays unless it decomposes", "stays unless it decomposes", "stays unless it decomposes"]}, "Si₃N₄": {"r²SCAN+rVV10": ["doesn't stay", "doesn't stay", "doesn't stay"], "rev-vdW-DF2": ["doesn't stay", "doesn't stay", "doesn't stay"], "optB88-vdW": ["doesn't stay", "doesn't stay", "doesn't stay"], "HSE06-D3(BJ)": ["doesn't stay", "doesn't stay", "doesn't stay"], "ωB97M-V": ["doesn't stay", "doesn't stay", "doesn't stay"]}}, "log10_of_the_precursor's_uptake_on_Ru(0001)_over_that_on_Si₃N₄": {"without the inhibitor": {"r²SCAN+rVV10": [24.2, 20.6, 18.1], "rev-vdW-DF2": [24.3, 20.7, 18.2], "optB88-vdW": [20.4, 17.5, 15.5], "spread": [3.9, 3.2, 2.7]}}, "at_250_C": {"the inhibitor": "By r²SCAN+rVV10, on Ru(0001) the inhibitor stays unless it decomposes, and on Si₃N₄ it doesn't stay. On Ru(0001) no rate is given for the layer's loss by heat. The film's own surface is like Ru(0001), so in this model further doses of the inhibitor would fare on the film as they do there.", "without the inhibitor": "By r²SCAN+rVV10, on Ru(0001) the precursor binds by 3.2 eV and stays, and is assumed to be taken up at every collision, which is an upper limit, as any barrier on its way in is left out. On Ru(0001) its bound state already has a bond far longer than in the gas, and so is partly reacted. On Si₃N₄ the precursor is taken up by reacting (N–H* + Ru(EtCp)₂ → N–Ru(EtCp)* + EtCpH), at under 10^-10 s⁻¹. On Si₃N₄ part of that reaction's way has no calculated top, so the rate may be too high. On Si₃N₄ that reaction may have an easier way than the one that is given, so the rate may be too low. Its calculated uptake is at least tenfold faster on Ru(0001) by all 3 methods."}}, "run_times": {"about": "Measured hours of all the calculations that this pair draws on, most of which other records share. A card is a GPU.", "programs": ["dft", "dft", "PET-MAD-S 1.6.0", "simple-dftd3 1.7"], "r²SCAN+rVV10": {"core_hours": 1605.66, "card_hours": 0.31}, "rev-vdW-DF2": {"core_hours": 220.43}, "optB88-vdW": {"core_hours": 247.08}, "HSE06-D3(BJ)": {"core_hours": 0.17, "card_hours": 0.05}, "ωB97M-V": {"core_hours": 0.44, "card_hours": 0.09}, "searches, and other runs": {"core_hours": 375.66, "card_hours": 0.15}}}